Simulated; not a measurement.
{"material": "amorphous Ti₆₂Nb₂₄La₁₄ oxide", "nominal_atomic_percent": {"La": 4.59, "Nb": 7.87, "O": 67.21, "Ti": 20.33}, "how_its_cells_were_made": "The learned potential PET-MAD-S 1.6 cooled 6 melts of about 99 atoms (starting temperature 3000 to 4000 K) at 67 to 88 K/ps, with its pressure corrected to DFT's, to 45% of their starting temperature, and then to 300 K in a few ps. VASP, in r²SCAN+rVV10 without spin, then relaxed each glass's atoms and volume at 0 K. Springs kept the hot anions from pairing. So fast a quench leaves more disorder than a real glass has, and the composition may really crystallise or unmix.", "cell": "Number 1 of 6. One cell's values scatter about the glass's.", "atoms_in_the_cell": {"La": 4, "Nb": 8, "O": 66, "Ti": 20}, "structure": {"method": "A learned potential's quench, last relaxed in r²SCAN+rVV10 by our DFT code.", "cubic_cell_side_angstrom": 10.667, "positions_angstrom": {"La": [[6.03, 0.97, 5.87], [1.31, 3.72, 9.67], [4.96, 4.9, 3.71], [9.02, 9.97, 0.29]], "Nb": [[9.49, 1.92, 7.54], [0.64, 3.83, 5.64], [2.33, 6.42, 1.27], [3.32, 8.98, 4.37], [1.7, 0.57, 1.8], [5.69, 9.47, 8.72], [3.26, 7.58, 9.04], [5.08, 1.7, 2.08]], "O": [[1.13, 4.27, 3.86], [9.64, 7.28, 4.39], [1.51, 2.4, 1.0], [5.33, 7.46, 9.41], [3.14, 6.06, 2.8], [5.83, 4.84, 6.14], [9.54, 3.38, 2.35], [9.36, 4.74, 5.26], [6.55, 9.35, 6.91], [3.14, 4.97, 0.22], [10.38, 10.08, 4.56], [1.85, 9.15, 9.32], [2.52, 1.31, 9.05], [1.86, 7.7, 7.45], [4.97, 1.92, 3.87], [6.19, 4.77, 9.59], [9.84, 4.76, 9.91], [5.07, 9.65, 4.94], [6.79, 7.99, 1.4], [0.67, 10.55, 0.44], [7.83, 1.15, 4.31], [7.76, 2.62, 6.51], [6.84, 2.47, 1.65], [10.35, 1.47, 9.3], [4.56, 2.55, 6.97], [0.14, 3.44, 7.57], [4.02, 9.02, 7.99], [8.74, 6.11, 2.07], [10.14, 2.2, 5.51], [10.09, 9.61, 8.82], [4.29, 3.44, 1.91], [1.94, 2.45, 5.7], [6.63, 6.74, 4.06], [4.93, 2.22, 10.49], [10.07, 7.74, 10.51], [7.17, 3.76, 4.03], [9.02, 0.78, 2.18], [0.77, 4.96, 1.16], [3.13, 4.77, 5.77], [7.88, 7.58, 6.29], [7.47, 9.08, 4.16], [1.74, 7.76, 4.71], [8.32, 2.82, 8.85], [5.6, 5.48, 1.26], [3.4, 7.73, 0.37], [1.72, 9.59, 2.91], [8.64, 0.19, 7.11], [8.08, 6.26, 10.26], [3.57, 0.51, 1.63], [2.57, 10.5, 5.2], [3.68, 6.13, 7.81], [1.57, 6.57, 9.68], [5.22, 9.93, 10.48], [0.72, 7.26, 2.03], [0.73, 5.74, 6.23], [3.78, 3.76, 8.91], [7.6, 9.01, 9.16], [9.32, 8.87, 2.44], [6.17, 10.62, 2.19], [1.01, 1.56, 3.3], [8.29, 5.26, 7.41], [4.14, 8.63, 2.72], [9.91, 7.61, 7.5], [4.15, 7.41, 5.36], [0.63, 0.57, 7.13], [5.58, 0.66, 8.31]], "Ti": [[0.64, 3.4, 2.36], [1.0, 0.2, 8.92], [8.08, 2.44, 2.91], [0.34, 8.34, 3.48], [6.29, 8.2, 5.3], [4.34, 4.4, 7.1], [2.5, 6.61, 6.16], [8.01, 7.45, 3.0], [1.04, 0.89, 5.3], [8.12, 4.62, 9.08], [8.51, 9.04, 7.55], [7.61, 4.19, 5.78], [6.37, 6.5, 10.66], [9.85, 6.09, 0.6], [0.44, 7.95, 8.92], [4.22, 1.91, 8.79], [9.48, 6.45, 6.06], [8.81, 10.4, 3.67], [5.36, 9.23, 1.5], [4.75, 4.1, 0.11]]}}, "density": {"method": "The volume that VASP's r²SCAN+rVV10 gave after the learned potential's quench.", "known_error": "It was 4% from the measured density (root mean square) in 45 oxide glasses and dense films.", "g_per_cm3": 4.53}, "thermal_conductivity": {"method": "Calculated by the harmonic theory of Allen and Feldman, in r²SCAN+rVV10 without spin, by our plane-wave PAW DFT code. That relaxed the cell's atoms again at its volume, to 0.003 eV/Å, and found its force constants by perturbation theory, at 500 eV and Γ. They were interpolated to 4×4×4 wavevectors, with the long-ranged forces of the Born charges. A mode's diffusivity sums its couplings to the others by the heat flux, and we gave that sum's delta function a Gaussian's standard deviation of 1.2 meV, which is four spacings of the lower half of the modes. The modes have Bose–Einstein statistics, and the structure is frozen at every temperature. Anharmonicity, the long free paths of sound waves, any electrons' heat and a film's interfaces are left out.", "known_error": "It usually reads low, and it failed its check on films. For about 55 bulk oxide glasses at room temperature, it gave a median 0.8 of the measured value, and 0.65 to 1.1 for eight in ten. About a quarter of those were measured as diffusivities, which we multiplied by our own heat capacities. For 19 oxide and nitride films the median was 0.8 too, but that range was 0.5 to 1.6, and it predicted the changes between one laboratory's films no better than assuming none. In–Zn and In–Ga–Zn oxides read 0.45 to 0.75, and no oxide of Hf or Zr could be checked. Other temperatures are nearly unchecked, and the cold values can be much lower still, as Si₃N₄'s was at 100 K.", "at_300_k_w_per_m_k": 0.986, "along_x_y_and_z_at_300_k_w_per_m_k": [1.05, 0.996, 0.911], "by_temperature_w_per_m_k": {"100 K": 0.456, "150 K": 0.657, "200 K": 0.804, "250 K": 0.91, "300 K": 0.986, "400 K": 1.08, "500 K": 1.14, "600 K": 1.17}}, "dielectric_response": {"method": "Perturbation theory in r²SCAN+rVV10 by our DFT code, on a shifted 2×2×2 mesh, with the ions' part from the harmonic modes at Γ. One soft mode can dominate that part in a cell.", "known_error": "These weren't themselves checked against measurements. In 356 oxide cells both constants were a median 2% above those of a method in VASP, whose static constant erred by about 25% against measured oxides. That one was 1.6 to 1.8 times too high for five of nine films with much La or Zr, and only 0.4 to 0.6 of the four highest measured constants, those of Nb₂O₅, SrTa₂O₆, LaLuO₃ and a bismuth borate.", "electronic_dielectric_constant": 5.17, "static_dielectric_constant": 29.5, "mean_born_charges_e": {"La": 4.59, "Nb": 6.3, "O": -2.6, "Ti": 5.14}}, "run_times": ["r²SCAN+rVV10 relaxation, perturbation theory with a field and Allen–Feldman sums in our DFT code (98 atoms): 509 s on 16 vCPUs (AMD EPYC)."]}